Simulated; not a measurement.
{"formula": "FrYS2", "space_group": "R-3m", "property": "refractive index and optical absorption", "method": {"name": "r²SCAN+rVV10 by independent particles, moved to HSE06's gap, without excitons, local fields, phonons or spin–orbit coupling", "program": "dft", "known_error": "In our tests on 54 crystals with direct gaps over 1.2 eV, it missed the refractive index measured below the gap by 3% on average, while Abbe numbers were about a quarter too high, and absorption near the edge was often only half the measured."}, "notes": ["The onsets share the error of HSE06's gap. In our tests on 150 semiconductors to which it gave 1 to 4 eV, HSE06 missed the measured gap by 0.3 eV on average, and was up to about 1 eV too narrow in ionic ones.", "Coordinates of k are in the reciprocal axes of the conventional cell.", "The remaining notes are on the crystal's structure and ground state.", "Nearly all the compounds of Fr from which the hull is built are copies of like elements' compounds, so a missing competing phase is likelier than usual.", "The gap in r²SCAN+rVV10 is typically 20 to 30% too narrow, by our tests."], "caution": "Some of these results are doubtful; see the notes after them.", "structure": {"cell": {"a": 4.078, "c": 24.515}, "sites": [["Fr", "3a", 0, 0, 0], ["Y", "3b", 0, 0, 0.5], ["S", "6c", 0, 0, 0.2263]], "relaxed_in": "r²SCAN+rVV10", "starting_structure": "a guess, made by putting other elements into another crystal's structure, with its cell estimated from like compounds, by learned potentials and a fit to DFT's volumes"}, "values": {"refractive_index_at_long_wavelengths": 2.2, "electronic_permittivity": 4.84, "refractive_index_at_589_nm": 2.3, "refractive_index_at_589_nm_by_polarisation": {"across c": 2.31, "along c": 2.27}, "birefringence_at_long_wavelengths": 0.036, "birefringence_at_589_nm": 0.04, "abbe_number": 15, "onset_of_direct_absorption_at_1_per_μm_eV": 3.51, "onset_above_band_gap_eV": 0.49, "onset_of_direct_absorption_at_10_per_μm_eV": 3.72, "direct_absorption_at_589_nm_per_μm": 0, "efficiency_of_an_ideal_solar_cell_0.5_μm_thick_by_direct_absorption_percent": 1.0}, "ground_state": {"method": "r²SCAN+rVV10", "program": "dft", "energy_above_hull_meV_per_atom": 0, "magnetic_order": "none"}, "notes_on_the_results": {"notes": ["Every transition is moved up by 0.56 eV, which makes the least direct gap 3.51 eV, as in HSE06. The band gap in HSE06 is 3.02 eV, and without phonons nothing is absorbed between the two.", "The transition across r²SCAN+rVV10's least direct gap, at the zone-boundary point k = (0, 0.5, 1), is allowed: its Kane energy 2|p|²/m is 1.33 eV, as a mean over polarisations (0.51 across c and 3.0 along c).", "The polarisations' onsets lie close together: their spread, from where one reaches 1 per μm to where all do, is 0.03 eV.", "Up to 11 eV, the mean ε₂, smoothed by 0.1 eV, has peaks of 5.1 at 4.6 eV, 8.4 at 7.6 eV and 3.3 at 10.4 eV.", "Sunlight (AM1.5G) offers 1.7 mA/cm² above the band gap of 3.02 eV, of which a film 500 nm thick on a mirror, with no reflection at its front, absorbs 0.4 by direct transitions. With only the radiative loss of a perfect absorber with that gap, a film's efficiency would be 1.0%. With so indirect a gap a real film also absorbs with a phonon's help, as silicon does, and could be far more efficient.", "Spin–orbit coupling, which is left out, narrows the least direct gap by 0.09 eV, and may move the onsets by as much."]}, "run_times": {"this_property": ["HSE06 single point with band energies (4 atoms, 100 k-points, bands at 1 k-point): 9 s on 16 vCPUs (Intel Xeon).", "r²SCAN+rVV10 single point with independent-particle optics, 2 runs (4 atoms, 196 k-points): 17 s (1 k-point for the optics, 15 empty bands) and 70 s (27 empty bands, k·p interpolation between the k-points) on 4 vCPUs.", "Together these used 8.2 vCPU-minutes."]}}